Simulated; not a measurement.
{"subject": "Diffusion of one Sb adatom on Rh(100)", "series": ["Adatoms on Rh(100), in which the adatom changes", "Sb adatoms on metals' fcc (100) faces, in which the substrate's metal changes"], "substrate": "The cell has Rh₈₀ and one adatom, in 10.71 × 10.71 Å at 90°, and is 23.1 Å high. It was cut from the fcc crystal (a = 3.788 Å in r²SCAN+rVV10), with close-packed rows along x, and its lowest 32 atoms are held. The clean slab was relaxed in each semilocal method, also from one random shake, which found nothing lower by over 0.02 eV. No other reconstruction was tried, whatever the real face does.", "method": {"r²SCAN+rVV10": "Plane-wave PAW in the DFT code, with a cutoff of 450 eV (the middle of a smooth one), 3 × 3 k-points centred on Γ, Gaussian smearing of 0.15 eV extrapolated to zero, and a dipole correction. Sites and saddles were run without spin, unless a test of each found a lower magnetic state. Each site and saddle is converged to 0.03 eV/Å on DFT's own forces, and each saddle's DFT curvature along its path is negative or nearly zero, unless a doubt says otherwise. Forces had an SCF tolerance of 1e-6 eV an atom, which is looser than the default. Each energy had the default, and the program's search for lower electronic states.", "PBEsol": "Converged in the same way at its own lattice constant (-0.2%), with a cutoff of 420 eV. Its points began at r²SCAN+rVV10's, and it had no search of its own for other sites or paths.", "RPBE": "Converged in the same way at its own lattice constant (+1.7%), with a cutoff of 420 eV. Its points began at r²SCAN+rVV10's, and it had no search of its own for other sites or paths.", "search": "The learned potential PET-MAD-S v1.6.0, corrected to this case's 14 r²SCAN+rVV10 points, proposed the structures. From 5 unlike places it found 1 site and traced 1 path between sites, and 2 exchanges with one surface atom, of which DFT followed the lowest if it came within about 0.6 eV of the hops. Every energy here is DFT's, but which sites a saddle joins, and the stability of each point in other directions, rest on that corrected potential.", "left_out": "The energies have no zero-point or thermal part, and no spin–orbit coupling. The cell is neutral, and the surface has no defects but those named."}, "known_errors": ["Against 87 measured barriers on flat faces, mostly of metals, r²SCAN+rVV10's median error is 26% (0.08 eV), more often too high than too low, which misses our mark of 20%. Between cases that share an adatom or a substrate and differ by over 0.1 eV, it has the right order in 169 of 186 pairs, with a mean error of 47% of the mean difference. The measurements have errors too, and those of different laboratories sometimes differ severalfold. On the 67 that all three have, the median errors are 25% in r²SCAN+rVV10, 26% in PBEsol and 19% in RPBE.", "Against 26 measured adsorption energies of metal atoms, nearly all on metals, r²SCAN+rVV10's median error is 26% (0.53 eV; always guessing the measured median gives 15%), and it binds too strongly in 21. That misses our mark of 10%.", "A harder search from other starts, begun on another potential, was made for 24 random cases of this sort. It changed none of 31 barriers by over 0.03 eV, and 2 more had a value in only one of the searches. Rearranged structures are only met by chance, and it met one over 0.1 eV below the usual search's lowest in 1 of those cases. In one its lowest site was 1.6 eV (20%) higher.", "In 15 random cases on flat metals, two more layers with a finer k-mesh and more vacuum changed barriers by a mean of 0.01 eV (2% of their mean size) and at most 0.03 eV, and adsorption energies by a mean of 0.04 eV (1% or less of their mean size) and at most 0.14 eV. In 1 case the larger cell gave no barrier. In one more the two cells' lowest sites were unlike structures, 2.8 eV apart.", "In 11 random cases on flat metals, a wider cell changed barriers by a mean of 0.01 eV (3% of their mean size) and at most 0.07 eV, and adsorption energies by a mean of 0.04 eV (1% of their mean size) and at most 0.11 eV. In one more the two cells' lowest sites were unlike structures, 1.1 eV apart."], "meanings": "An adsorption energy is from the clean slab and the free atom, and is negative where the atom binds. A barrier for hopping is the highest saddle on the lowest route that was found from the adatom's lowest site to a copy of it, less that site's energy. A structure counts as rearranged, and not as a site, if an atom of the slab has left its place, or if the adatom lies over 2 Å below where it would touch the slab from above (by covalent radii). In an exchange the adatom takes a surface atom's place, and that atom becomes the adatom. Its barrier also counts from the lowest site.", "doubts": ["Some of these results are doubtful; see the notes after them."], "energies_eV": {"barrier for hopping, in the easiest direction": {"r²SCAN+rVV10": 1.065, "PBEsol": 1.062, "RPBE": 0.943}, "barrier for exchange with a surface atom": {"r²SCAN+rVV10": 1.601, "PBEsol": 1.739, "RPBE": 1.438}, "adsorption energy": {"r²SCAN+rVV10": -5.532, "PBEsol": -5.714, "RPBE": -4.6}, "energy after an exchange, from the adatom's lowest site": {"r²SCAN+rVV10": 1.367}}, "agreement_between_methods": ["The barrier for hopping spans 0.122 eV among these 3 methods, or 12% of their mean size.", "The adsorption energy spans 1.114 eV among these 3 methods, or 21% of their mean size.", "Of the easiest hop and exchange, the easiest hop is lower in r²SCAN+rVV10, PBEsol and RPBE.", "They agree on the sign of each energy that more than one of them gives."], "rates_per_second": {"about": "At 25, 100, 250 and 400 °C, for crossing one copy of that saddle from the site that its barrier counts from, by transition-state theory with no tunnelling or recrossing. Every method takes r²SCAN+rVV10's prefactors, which treat the adatom alone, on a held slab, as a quantum harmonic oscillator. The prefactors haven't been checked against measurements, and an error of 0.1 eV in a barrier changes a rate 49-fold at 25 °C and 5.6-fold at 400 °C.", "hopping, in the easiest direction": {"prefactor": "2.7e12, 2.7e12, 2.7e12, 2.7e12 (from vibrations of 3.1, 3.1 and 4.8 THz at the site, and 3.2 and 5.6 THz across the saddle)", "r²SCAN+rVV10": "2.7e-6, 1.1e-2, 1.5e2, 2.9e4", "PBEsol": "3.0e-6, 1.2e-2, 1.6e2, 3.0e4", "RPBE": "3.1e-4, 5.0e-1, 2.2e3, 2.3e5", "fastest_over_slowest": "1.2e2, 44, 15, 8.2"}, "exchange with a surface atom": {"prefactor": "2.7e12, 2.7e12, 2.7e12, 2.7e12 (assumed to be that for hopping in the easiest direction, so these rates may be tenfold off or more)", "r²SCAN+rVV10": "2.3e-15, 6.4e-10, 1.0e-3, 2.8e0", "PBEsol": "1.1e-17, 8.8e-12, 4.8e-5, 2.6e-1", "RPBE": "1.3e-12, 1.0e-7, 3.8e-2, 4.6e1", "fastest_over_slowest": "1.2e5, 1.2e4, 7.9e2, 1.8e2"}}, "routes_in_r²SCAN+rVV10": {"barrier for hopping, in the easiest direction": "Routes of this height span the whole plane. On the corrected potential one of them has 1 move, of 2.7 Å, and advances by (0.0, 2.7) Å.", "barrier for exchange with a surface atom": "On the corrected potential the Rh atom that is pushed out ends 3.8 Å from where the adatom was."}, "sites_and_saddles_in_r²SCAN+rVV10": {"lowest site": {"place": "a fourfold hollow", "nearest_neighbours_A": "4 Rh at 2.63", "height_over_the_clean_slab's_outermost_atom_A": 1.82, "most_displaced_atom_of_the_slab": "Rh, by 0.06 Å", "adatom's_Bader_charge_e": 0.39, "adatom's_Hirshfeld_moment_muB": 0.0, "change_in_the_work_function_eV": -0.11, "atoms_around_the_adatom_A": "Sb 0.00 0.00 0.00; Rh -1.37 1.37 -1.78; Rh 1.37 1.37 -1.78; Rh -1.37 -1.37 -1.78; Rh 1.37 -1.37 -1.78; Rh 0.00 0.00 -3.61"}, "saddle of the hop": {"energy_over_the_lowest_site_eV": 1.065, "place": "a bridge", "nearest_neighbours_A": "2 Rh at 2.49", "height_over_the_clean_slab's_outermost_atom_A": 2.07, "most_displaced_atom_of_the_slab": "Rh, by 0.05 Å", "adatom's_Bader_charge_e": 0.4, "adatom's_Hirshfeld_moment_muB": 0.0, "change_in_the_work_function_eV": -0.19, "adatom's_rough_share_of_the_motion_along_the_path": 0.96, "atoms_around_the_adatom_A": "Sb 0.00 0.00 0.00; Rh 1.39 0.00 -2.07; Rh -1.39 0.00 -2.07; Rh -1.34 -2.68 -2.06; Rh -1.34 2.68 -2.06; Rh 1.34 -2.68 -2.06; Rh 1.34 2.68 -2.06; Rh 0.00 1.35 -3.89; Rh 0.00 -1.35 -3.89"}, "saddle of the exchange": {"energy_over_the_lowest_site_eV": 1.601, "nearest_neighbours_A": "2 Rh at 2.53, 1 Rh at 2.55, 1 Rh at 2.76", "height_over_the_clean_slab's_outermost_atom_A": 1.5, "most_displaced_atom_of_the_slab": "Rh, by 1.67 Å, with its neighbours 2 Rh at 2.41, 1 Sb at 2.55 Å", "adatom's_Bader_charge_e": 0.39, "adatom's_Hirshfeld_moment_muB": 0.0, "cell's_moment_muB": 1.18, "change_in_the_work_function_eV": -0.14, "adatom's_rough_share_of_the_motion_along_the_path": 0.36, "atoms_around_the_adatom_A": "Sb 0.00 0.00 0.00; Rh 1.76 -1.08 -1.47; Rh -1.08 1.76 -1.47; Rh -1.80 -1.80 -0.26; Rh 1.66 1.66 -1.45; Rh 0.31 0.31 -3.25; Rh -2.34 0.34 -3.29; Rh 0.34 -2.34 -3.29; Rh -0.98 -3.70 -1.50; Rh -3.70 -0.98 -1.50"}, "end of the exchange": {"energy_over_the_lowest_site_eV": 1.367, "nearest_neighbours_A": "1 Rh at 2.52, 2 Rh at 2.63, 1 Rh at 2.79, 2 Rh at 2.89, 2 Rh at 2.93", "height_over_the_clean_slab's_outermost_atom_A": 0.41, "most_displaced_atom_of_the_slab": "Rh, by 2.56 Å, with its neighbours 1 Sb at 2.52, 2 Rh at 2.53, 1 Rh at 2.55 Å", "place": "in the place of the atom that it pushed out", "adatom's_Bader_charge_e": 0.56, "adatom's_Hirshfeld_moment_muB": 0.0, "change_in_the_work_function_eV": -0.32, "atoms_around_the_adatom_A": "Sb 0.00 0.00 0.00; Rh -1.54 -1.54 1.28; Rh -0.18 2.59 -0.39; Rh 2.59 -0.18 -0.39; Rh 1.18 1.18 -2.23; Rh 1.14 -1.51 -2.18; Rh -1.51 1.14 -2.18; Rh -0.20 -2.90 -0.37; Rh -2.90 -0.20 -0.37; Rh -1.51 -1.51 -2.22; Rh 2.52 2.52 -0.41; Rh 2.51 -2.88 -0.41; Rh -2.88 2.51 -0.41; Rh -2.89 -2.89 -0.40; Rh -0.18 -0.18 -4.12"}}, "clean_surface": {"work_function_eV": {"r²SCAN+rVV10": 5.21, "PBEsol": 5.24, "RPBE": 4.9}, "top_layer's_d_band_centre_from_the_Fermi_level_eV": {"r²SCAN+rVV10": {"Rh": -1.83}}}, "free_atom": {"moment_muB": {"r²SCAN+rVV10": 3.0, "PBEsol": 3.0, "RPBE": 3.0}}, "notes_on_the_results": {"doubts": ["For the lowest site, saddle of the hop, end of the exchange and clean slab, the program warned in r²SCAN+rVV10 that it couldn't rule out a lower magnetic state."]}, "run_times": ["r²SCAN+rVV10 relaxation of a bulk metal in the DFT code (1 atoms): 9 s on 8 vCPUs (AMD EPYC).", "r²SCAN+rVV10 relaxation of a clean slab (80 atoms): 1,579 s on 16 vCPUs (AMD EPYC).", "search for sites and paths on the learned potential PET-MAD-S v1.6.0 (81 atoms): 159 s on 8 vCPUs (AMD EPYC).", "r²SCAN+rVV10 single points that steer the search in the DFT code, 3 runs (81 atoms): 9 to 18 s each on one H100.", "search for sites and paths on the learned potential PET-MAD-S v1.6.0, corrected to the DFT points so far, 3 runs (81 atoms): 175 to 393 s each on 8 vCPUs (AMD EPYC, Intel Xeon).", "r²SCAN+rVV10 points that settle a minimum, and its search for lower states, in the DFT code, 2 runs (81 atoms): 139 to 161 s each on one H100.", "r²SCAN+rVV10 points that settle a saddle, and its search for lower states, in the DFT code, 2 runs (81 atoms): 105 to 148 s each on one H100.", "r²SCAN+rVV10 single point of a clean slab, with the search for lower states, in the DFT code (80 atoms): 1,683 s on 16 vCPUs (AMD EPYC).", "r²SCAN+rVV10 states of a free atom in the DFT code (1 atoms): 40 s on 8 vCPUs (AMD EPYC).", "r²SCAN+rVV10 single points for the adatom's vibrations in the DFT code, 2 runs (81 atoms): 21 to 27 s each on one H100.", "PBEsol relaxation of a bulk metal in the DFT code (1 atoms): 8 s on 8 vCPUs (AMD EPYC).", "PBEsol relaxation of a clean slab, 2 runs (80 atoms): 23 to 301 s each on 16 vCPUs (AMD EPYC).", "PBEsol single point of a clean slab, with the search for lower states, in the DFT code (80 atoms): 259 s on 16 vCPUs (AMD EPYC).", "PBEsol states of a free atom in the DFT code (1 atoms): 12 s on 8 vCPUs (AMD EPYC).", "PBEsol points that settle a minimum, and its search for lower states, in the DFT code (81 atoms): 28 s on one H100.", "PBEsol points that settle a saddle, and its search for lower states, in the DFT code, 2 runs (81 atoms): 43 to 44 s each on one H100.", "RPBE relaxation of a bulk metal in the DFT code (1 atoms): 8 s on 8 vCPUs (AMD EPYC).", "RPBE relaxation of a clean slab, 2 runs (80 atoms): 21 to 274 s each on 16 vCPUs (AMD EPYC).", "RPBE single point of a clean slab, with the search for lower states, in the DFT code (80 atoms): 300 s on 16 vCPUs (AMD EPYC).", "RPBE states of a free atom in the DFT code (1 atoms): 14 s on 8 vCPUs (AMD EPYC).", "RPBE points that settle a minimum, and its search for lower states, in the DFT code (81 atoms): 30 s on one H100.", "RPBE points that settle a saddle, and its search for lower states, in the DFT code, 2 runs (81 atoms): 53 to 57 s each on one H100."]}